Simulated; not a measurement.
{"formula": "SrCe2ZnN4", "space_group": "Cmcm", "property": "relaxed structure and formation energy", "method": {"name": "r²SCAN", "program": "dft", "known_error": "On compounds other than oxides and halides in our tests, it missed measured formation enthalpies by 0.06 eV per atom and volumes by 1.6% on average. Its competing phases and elements may have used any of our builds. Put on one zero, their energies agreed within 0.13 meV per atom in nine of ten, but about one magnetic run in fifty ended in another state."}, "notes": ["A learned potential took the relaxation's first steps, and DFT finished it. No distortion of lower symmetry was looked for, except any that an order of spins or orbitals brings, so the crystal may be unstable against one.", "The hull is built from a list of measured and predicted phases of these elements, in the same method. Most of those were relaxed by a learned potential and then loosely by DFT, which in a few left the potential's cell as it was.", "A label such as N1 counts that element's sites, in the structure's order.", "The formation energy is relative to fcc Sr (ferromagnetic in r²SCAN, unlike the real metal; the moments lower that metal by about 8 meV per Sr atom), fcc Ce, hcp Zn and N₂ molecules.", "Our list of phases has no other structure of this formula, so none was compared.", "The gap in r²SCAN is typically 20 to 30% too narrow, by our tests."], "values": {"formation_energy_eV_per_atom": -1.242, "energy_above_hull_meV_per_atom": 0, "cohesive_energy_eV_per_atom": 5.04, "band_gap_eV": 1.4, "gap_is_direct": false, "least_direct_gap_eV": 1.54, "density_g_per_cm3": 6.52, "volume_Å3_per_atom": 15.59, "magnetic_order": "none", "dimensions_of_bonding": 3, "is_polar": false, "nearest_neighbours_Å": {"Zn–N": 1.98, "Ce–N": 2.31, "Sr–N": 2.69}, "neighbours": {"Sr": "8 N (2 at 2.69, 4 at 2.99 and 2 at 3.17 Å) and 1 Zn at 3.15 Å", "Ce": "6 N at 2.31 to 2.45 Å, 2 Zn at 2.96 Å and 5 Ce (1 at 3.35, 2 at 3.55 and 2 at 3.58 Å) [CeN₆ octahedron, angles 82 to 99°]", "Zn": "4 N (2 at 1.98 and 2 at 2.12 Å) and 4 Ce at 2.96 Å [ZnN₄ tetrahedron, angles 107 to 116°]", "N1": "4 Ce at 2.45 Å and 2 Sr at 3.17 Å", "N2": "2 Zn at 2.12 Å (115° apart), 2 Ce at 2.43 Å and 2 Sr at 2.69 Å", "N3": "1 Zn at 1.98 Å, 3 Ce (1 at 2.31 and 2 at 2.41 Å) and 2 Sr at 2.99 Å"}, "shortest_distances_of_other_pairs_Å": {"Sr–Sr": 3.58, "Zn–Zn": 3.58, "Sr–Ce": 3.93}, "lowest_mixture_of_other_formulas": [{"formula": "SrCeN2", "space_group": "R-3m", "share_of_atoms": 0.5, "formation_energy_eV_per_atom": -1.399, "structure_is_from": "the Materials Project"}, {"formula": "CeZnN2", "space_group": "P2_1/c", "share_of_atoms": 0.5, "formation_energy_eV_per_atom": -0.996, "structure_is_from": "our own calculations"}], "energy_above_that_mixture_meV_per_atom": -44}, "structure": {"cell": {"a": 3.585, "b": 11.808, "c": 11.782}, "sites": [["Sr", "4c", 0, 0.0995, 0.25], ["Ce", "8f", 0, 0.3686, 0.0533], ["Zn", "4c", 0, 0.833, 0.25], ["N", "4a", 0, 0, 0], ["N", "4c", 0, 0.4291, 0.25], ["N", "8f", 0, 0.2565, 0.6077]], "relaxed_in": "r²SCAN", "before_relaxation": {"source": "a calculated one from the Alexandria database", "space_group": "Cmcm", "cell": {"a": 3.604, "b": 11.866, "c": 11.845}, "sites": [["Sr", "4c", 0, 0.0988, 0.25], ["Ce", "8f", 0, 0.3685, 0.0532], ["Zn", "4c", 0, 0.8336, 0.25], ["N", "4a", 0, 0, 0], ["N", "4c", 0, 0.4308, 0.25], ["N", "8f", 0, 0.2559, 0.6065]]}}, "notes_on_the_results": {"notes": ["Through its 8 N, Sr shares faces with 2 Sr, edges with 10 Ce and 3 Zn, and corners with 2 Sr, 4 Ce and 2 Zn. Through its 6 N, Ce shares edges with 5 Sr, 5 Ce and 2 Zn, and corners with 2 Sr, 3 Ce (Ce–N–Ce 146 to 180°) and 1 Zn. Through its 4 N, Zn shares edges with 3 Sr and 4 Ce, and corners with 2 Sr, 2 Ce and 2 Zn (Zn–N–Zn 115°).", "The relaxed crystal is itself among the listed phases, one from Alexandria.", "No moments survive from a start with parallel spins.", "The band gap is indirect, from a point near k = (0.5, 0.5, 0.33) to a point near k = (0, 0.5, 0). The least direct gap lies at a point near k = (0.5, 0.5, 0.22). Here k is in the reciprocal axes of the conventional cell."]}, "run_times": {"relaxation_and_ground_state": ["The learned potential PET-MAD, first guess at the structure, which DFT may not use (16 atoms): 14 s on 4 vCPUs (AMD EPYC).", "r²SCAN single point, 2 runs (16 atoms): 20 s (48 k-points, spin-polarised) and 25 s (192 k-points) on 4 vCPUs (AMD EPYC).", "r²SCAN relaxation (16 atoms, 48 k-points, 6 steps): 21 s on 4 vCPUs (AMD EPYC).", "r²SCAN single point with band energies (16 atoms, 48 k-points, bands at 70 k-points): 12 s on 16 vCPUs (AMD EPYC).", "r²SCAN single point with band energies (16 atoms, 48 k-points, bands at 25 k-points): 15 s on 4 vCPUs (AMD EPYC).", "Together these used 9.5 vCPU-minutes."]}}